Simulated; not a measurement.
{"formula": "V2MnRh", "space_group": "P4/mmm", "property": "magnetic ground state among collinear orders", "method": {"name": "r²SCAN", "program": "dft", "known_error": "On metals of V to Ni other than oxides and halides in our tests, it told rightly whether a magnet has a net moment or is an antiferromagnet in 82 of 96, made strong magnets' net moments 14% too large on average, and gave moments to 13 of 22 that have no magnetic order. Its competing phases and elements may have used any of our builds. Put on one zero, their energies agreed within 0.13 meV per atom in nine of ten, but about one magnetic run in fifty ended in another state."}, "notes": ["The moments are spins alone, and a site's is that within a sphere whose radius is about 0.4 of its atom's shortest bond.", "The polarisation is averaged over about 0.1 eV.", "Moments that are too large can reverse the polarisation's sign, as they do in iron.", "In our tests r²SCAN made most magnetic metals' net moments too large, a few by over half. A weak moment can be several times too large, and even a large one may not be real.", "r²SCAN's large moments on V made several metals' volumes over 5% too large in our tests."], "caution": "Some of these results are doubtful; see the notes after them.", "structure": {"cell": {"a": 2.961, "c": 6.165}, "sites": [["V", "2g", 0, 0, 0.2395], ["Mn", "1c", 0.5, 0.5, 0], ["Rh", "1d", 0.5, 0.5, 0.5]], "relaxed_in": "r²SCAN", "starting_structure": "a calculated one from the Alexandria database"}, "values": {"magnetic_order": "ferrimagnetic", "kind_of_order_is_decided_in_this_method": true, "net_moment_μB_per_formula_unit": 1.21, "magnetisation_T": 0.26, "site_moments_μB": {"V": 1.69, "Mn": -2.7, "Rh": -0.04}, "spin_polarisation_at_fermi_level_percent": 27, "list_of_orders": [{"order": "the ground state's order (spins opposed in all of the Mn–V pairs at 2.56 Å, none of the V–V pairs at 2.96 Å and none at 3.20 Å)", "energy_meV_per_magnetic_atom": 0}, {"order": "spins opposed in all of the Mn–V pairs at 2.56 Å, none of the V–V pairs at 2.96 Å and all at 3.20 Å", "energy_meV_per_magnetic_atom": 56}, {"order": "spins opposed in 3/5 of the V–V pairs at 2.96 Å and none at 3.20 Å (0.6 μB on V and no moment on Mn)", "energy_meV_per_magnetic_atom": 197}]}, "ground_state": {"method": "r²SCAN", "program": "dft", "energy_above_hull_meV_per_atom": 93}, "notes_on_the_results": {"notes": ["By their coarse meshes of k-points, the list's energies can be several meV off.", "Spins are opposed in all of the Mn–V pairs at 2.56 Å and in none of the V–V pairs at 2.96 Å.", "This is the lowest state found from 15 collinear starts. The list's distances and energies, per V or Mn atom, are from rougher runs with fewer k-points, on the structure relaxed from parallel spins. Some spins of a parallel start turned over by themselves, so there is no relaxed parallel state to compare with. The list leaves out further states, from +197 up."]}}